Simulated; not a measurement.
{"formula": "MnFeAl2", "space_group": "P4/mmm", "property": "core-level shift in X-ray photoemission", "of": {"line": "Mn 2p", "reference": "ferromagnetic MnP, in space group 62"}, "method": {"name": "r²SCAN without spin–orbit coupling, with a core electron lifted to the Fermi level on one atom in a supercell of 32 atoms, and the valence electrons relaxed (ΔSCF). Our own script subtracts the reference crystal's result", "program": "VASP 6.6.1", "known_error": "Our only tests on magnets were ten lines of Fe, Co, Ni, NiO, Co₃Sn₂S₂, CuBi₂O₄ and VN (to which r²SCAN gives moments), of which divalent Cu's lay 1.5 eV below the measured one, and the others from 0.7 below to 0.4 above, while in ionic oxides without moments most lines were about 1 eV too high."}, "notes": ["A positive shift is a higher binding energy than the reference's. The initial-state part is from the level's depth in the ground state, and the screening part is positive where the hole is screened less well than in the reference. Satellites, vibrations and surfaces are left out.", "The level's depth is from the crystal's own cell, and the screening part from two runs of the supercell with the same settings, with the hole and without. There the hole's atom is a species of its own, and the others may have softer PAW files.", "The reference was calculated at its measured structure.", "The remaining notes are on the crystal's structure and ground state.", "r²SCAN can give a metal moments that are too large, or that the real one lacks, and can choose the wrong order."], "caution": "Some of these results are doubtful; see the notes after them.", "structure": {"cell": {"a": 3.812, "c": 3.677}, "sites": [["Mn", "1a", 0, 0, 0], ["Fe", "1c", 0.5, 0.5, 0], ["Al", "2e", 0, 0.5, 0.5]], "relaxed_in": "r²SCAN", "starting_structure": "a calculated one from the Alexandria database"}, "values": {"binding_energy_from_the_fermi_level_eV": 638.46, "binding_energy_shift_eV": -0.24, "initial_state_part_eV": -0.63, "screening_part_eV": 0.39, "counted_from": "the Fermi level", "reference_counted_from": "the Fermi level"}, "ground_state": {"method": "r²SCAN", "program": "our DFT code", "energy_above_hull_meV_per_atom": 0, "magnetic_order": "antiferromagnetic"}, "notes_on_the_results": {"notes": ["The spins were started in the crystal's antiferromagnetic order. The calculated moment on Mn, if it is real, would split the line into a multiplet. That is left out, since the level is averaged over both spins, so a spectrum's tallest peak may lie elsewhere. The hole changes its atom's valence moment from 3.2 to 2.5 μB. A real line then has satellites, and this is the energy of its best screened part.", "In the reference, the hole changes its atom's moment from 1.9 to 0.3 μB, which is part of the screening there."]}, "run_times": {"this_property": ["VASP, r²SCAN ground state with its core levels, 2 runs (8 atoms, spin-polarised): 2.1 min (810 k-points) and 4.5 min (896 k-points) on 16 vCPUs (Intel Xeon).", "VASP, r²SCAN ΔSCF core-level binding energy from a ground state and a core-hole run, 2 runs (32 atoms, spin-polarised): 7.7 min (75 k-points) and 39 min (4×4×4 k-mesh) on 16 vCPUs (Intel Xeon).", "Together these used 14 vCPU-hours.", "Its runs, timed or not, include those on its reference."]}}